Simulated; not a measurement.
{"formula": "Cs2CuMgCl5", "space_group": "Cmc2_1", "property": "electric field gradients and quadrupole couplings", "method": {"name": "r²SCAN+rVV10", "program": "dft", "known_error": "In our tests on 74 crystals, 83 quadrupole couplings of various elements lay typically 10% from the measured ones, and within 25% four times in five, though small ones can be far off."}, "notes": ["The gradients are for atoms at rest. Vzz is the tensor's principal value of largest size. A coupling is the size of eQVzz/h, for the isotope's tabulated quadrupole moment Q (Stone, IAEA, INDC(NDS)-0833, 2021). A site's number counts its element's sites in the structure's order.", "The remaining notes are on the crystal's structure and ground state.", "r²SCAN binds monovalent Cu in halides too weakly against divalent Cu and the metal, by 0.3 to 0.5 eV for each Cu atom in our tests against measurement. So it makes the real CuCl, CuBr and CuI unstable, and halides with less Cu too stable.", "r²SCAN+rVV10 puts Cu's and Ag's filled d levels too high, so such a compound's gap is typically 1 to 2 eV too narrow, and can close."], "caution": "Some of these results are doubtful; see the notes after them.", "structure": {"cell": {"a": 3.945, "b": 19.893, "c": 13.379}, "sites": [["Cs", "4a", 0, 0.1171, 0], ["Cs", "4a", 0, 0.1286, 0.3888], ["Cu", "4a", 0, 0.429, 0.2467], ["Mg", "4a", 0, 0.2099, 0.679], ["Cl", "4a", 0, 0.0837, 0.6579], ["Cl", "4a", 0, 0.286, 0.0564], ["Cl", "4a", 0, 0.3047, 0.3072], ["Cl", "4a", 0, 0.3302, 0.6936], ["Cl", "4a", 0, 0.4933, 0.382]], "relaxed_in": "r²SCAN+rVV10", "starting_structure": "a calculated one from the Alexandria database"}, "values": {"sites": {"Cs1": {"Vzz_1e21_V_per_m2": -12.3, "asymmetry": 0.16, "isotope": "133Cs", "quadrupole_coupling_size_MHz": 1.02, "highest_NQR_line_MHz": 0.219}, "Cs2": {"Vzz_1e21_V_per_m2": 5.86, "asymmetry": 0.25, "isotope": "133Cs", "quadrupole_coupling_size_MHz": 0.486, "highest_NQR_line_MHz": 0.104}, "Cu": {"Vzz_1e21_V_per_m2": 6.3, "asymmetry": 0.33, "Vzz_axis": "at 87° to its shortest bond (to Cl)", "isotope": "63Cu", "quadrupole_coupling_size_MHz": 33.5, "highest_NQR_line_MHz": 17.1}, "Mg": {"Vzz_1e21_V_per_m2": -1.21, "asymmetry": 0.62, "isotope": "25Mg", "quadrupole_coupling_size_MHz": 5.83, "highest_NQR_line_MHz": 1.64}, "Cl1": {"Vzz_1e21_V_per_m2": 5.08, "asymmetry": 0.57, "isotope": "35Cl", "quadrupole_coupling_size_MHz": 10.0, "highest_NQR_line_MHz": 5.28}, "Cl2": {"Vzz_1e21_V_per_m2": -5.64, "asymmetry": 0.93, "isotope": "35Cl", "quadrupole_coupling_size_MHz": 11.1, "highest_NQR_line_MHz": 6.31}, "Cl3": {"Vzz_1e21_V_per_m2": 2.97, "asymmetry": 0.31, "isotope": "35Cl", "quadrupole_coupling_size_MHz": 5.86, "highest_NQR_line_MHz": 2.98}, "Cl4": {"Vzz_1e21_V_per_m2": 5.54, "asymmetry": 0.51, "isotope": "35Cl", "quadrupole_coupling_size_MHz": 10.9, "highest_NQR_line_MHz": 5.7}, "Cl5": {"Vzz_1e21_V_per_m2": 8.63, "asymmetry": 0.32, "isotope": "35Cl", "quadrupole_coupling_size_MHz": 17.0, "highest_NQR_line_MHz": 8.67}}}, "ground_state": {"method": "r²SCAN+rVV10", "program": "dft", "energy_above_hull_meV_per_atom": 73, "magnetic_order": "none"}, "notes_on_the_results": {"notes": ["By Löwdin's projections, Cu's d orbitals hold 9.89 electrons, and dxy + dx²−y² − (dxz + dyz)/2 − dz² is −0.01, with z along the axis of Vzz. These counts move charge from anions to cations, so they compare only between sites with like neighbours, and to about 0.03 electron. A positive imbalance makes Vzz more positive, but uneven p orbitals, which aren't counted, often outweigh it.", "Where the asymmetry is near 1, Vzz's sign and axis say little."]}, "run_times": {"this_property": ["r²SCAN+rVV10 single point with electric field gradients (18 atoms, 80 k-points): 11 s on 16 vCPUs (AMD EPYC).", "r²SCAN+rVV10 single point (18 atoms, 80 k-points): 32 s on 16 vCPUs (Intel Xeon).", "Together these used 11 vCPU-minutes."]}}